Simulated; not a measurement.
{"formula": "KAuUTe3", "space_group": "Cmcm", "property": "altermagnetism and spin splitting", "method": {"name": "r²SCAN+rVV10", "program": "dft", "known_error": "Its classing of a given order agreed with a second analysis for all 137 antiferromagnets in our tests, so it is as sure as the calculated order and structure."}, "notes": ["In the calculated order, spins are opposed in all of the U–U pairs at 4.36 Å and in none at 5.67 Å. The real crystal's pattern can be another.", "The values leave out spin–orbit coupling.", "The remaining notes are on the crystal's structure and ground state.", "A partly filled 5f shell has several states in r²SCAN, and a calculation can end in one that is up to 0.1 eV per atom above the lowest, with another gap and another ranking of the magnetic orders.", "The moments on uranium are the spins alone, without the orbital moment, which opposes the spin and is usually as large or larger. The real moments on uranium, and their order, may be quite different, or they may vanish.", "With moments on an open 5f shell, the gap in r²SCAN+rVV10 was typically one to two thirds of HSE06's in our tests, both without spin–orbit coupling, which may narrow them.", "With spin–orbit coupling a gap in r²SCAN+rVV10 is usually too narrow, so it needn't be nearer the real one than the gap without.", "r²SCAN+rVV10 can choose the wrong magnetic order, or give one to a crystal that really has none."], "caution": "The crystal's structure or ground state is in some doubt; see the notes after the results.", "structure": {"cell": {"a": 4.361, "b": 15.515, "c": 11.35}, "sites": [["K", "4c", 0, 0.2436, 0.25], ["Au", "4c", 0, 0.5359, 0.25], ["U", "4a", 0, 0, 0], ["Te", "4c", 0, 0.9237, 0.25], ["Te", "8f", 0, 0.3635, 0.5523]], "relaxed_in": "r²SCAN+rVV10", "starting_structure": "a calculated one from the Open Quantum Materials Database"}, "values": {"is_altermagnet": false, "largest_spin_moment_within_a_sphere_μB": 2.2, "best_other_order_less_best_altermagnet_meV_per_magnetic_atom": -15}, "ground_state": {"method": "r²SCAN+rVV10", "program": "dft", "energy_above_hull_meV_per_atom": 0, "magnetic_order": "antiferromagnetic"}, "notes_on_the_results": {"notes": ["It isn't an altermagnet, since a translation takes one spin's atoms to the other's, which makes the two spins' bands the same at every k-point. Of the orders that were searched, the best altermagnet lies 15 meV per U higher. That compares the best order of each sort on the structure and k-points of the search's rougher runs, and so leaves out what each gains by relaxing.", "The remaining notes are on the crystal's structure and ground state.", "The ground state's band edges weren't searched for again with spin–orbit coupling, so its gap with that may be too wide."]}}